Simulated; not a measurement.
{"formula": "Li2SrP2O7", "space_group": "R32", "property": "band gap", "method": {"name": "HSE06, without phonons or spin–orbit coupling, but for the values that name the coupling", "program": "dft"}, "notes": ["HSE06's band edges were sought on its k-mesh, at points where the ground state's bands lie at or near their edges, and where its own levels pointed to a narrower gap. So a place that symmetry doesn't fix is usually taken from those bands, and is only rough.", "Coordinates of k are in the reciprocal axes of the conventional cell."], "values": {"band_gap_eV": 6.82, "gap_type": "indirect", "valence_top_at": "near k = (0, 0, 0.52)", "conduction_bottom_at": "Γ", "least_direct_gap_eV": 6.86, "least_direct_gap_at": "near k = (0, 0, 0.2)", "band_gap_with_spin_orbit_eV": 6.82}, "structure": {"cell": {"a": 5.232, "c": 21.573}, "sites": [["Li", "6c", 0, 0, 0.2433], ["Sr", "3a", 0, 0, 0], ["P", "6c", 0, 0, 0.4263], ["O", "3b", 0, 0, 0.5], ["O", "18f", 0.0243, 0.2901, 0.4064]], "relaxed_in": "r²SCAN", "starting_structure": "a calculated one from the Alexandria database"}, "ground_state": {"method": "r²SCAN", "program": "dft", "energy_above_hull_meV_per_atom": 61, "band_gap_eV": 5.66, "magnetic_order": "none"}, "notes_on_the_results": {"notes": ["At their nearest, the two edges' k-points lie 0.15 Å⁻¹ apart.", "Spin–orbit coupling doesn't change the gap in r²SCAN on this structure, and so is taken not to change HSE06's."], "on_the_method": {"known_error": "In our tests on 19 crystals other than halides to which it gave over 6 eV, HSE06 missed the measured gap, mostly an edge of absorption, by 0.65 eV on average, and was usually too narrow."}}, "run_times": {"this_property": ["HSE06 single point with band energies (12 atoms, 36 k-points, bands at 4 k-points): 25 s on 16 vCPUs (Intel Xeon).", "r²SCAN+SOC single point with band energies (12 atoms, 108 k-points, with a search for the band edges over many further k-points): 26 s on 16 vCPUs (Intel Xeon).", "Together these used 14 vCPU-minutes.", "Of these, the runs added for a study of the band edges with spin–orbit coupling (methods run: r²SCAN+SOC) used 6.9 vCPU-minutes.", "A calculation may also rest on runs that weren't added for it."]}}